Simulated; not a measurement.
{"formula": "Ca2Sb2S5", "space_group": "P2_1/c", "property": "point defect", "of": {"defect": "Li on Ca's site", "site": ["Ca", "4e", 0.1059, 0.2211, 0.3068]}, "method": {"name": "DD-RSH-CAM supercell at one k-point, with the atoms held where r²SCAN+rVV10 left them after a search in PBEsol, and corrected for its size", "program": "VASP 6.6.1, with our DFT code for the band gap and the permittivities, our DFT code for the step to the valence-band top, and pydefect 0.10.1 for the correction", "known_error": "Four deep acceptors' levels were 0.4 to 1.2 eV deeper than measured. Any check of this hybrid's levels against measurement, here or in the notes, used r²SCAN's step from the supercell's highest filled level to the valence-band top. None was repeated with the hybrid's own step, which is used here. That step is calculated in our DFT code, and is taken to be the same in VASP."}, "notes": ["Charges from +1 to −1 were calculated, in a supercell of 72 atoms whose images lie 11.4 Å apart. There, at one mean-value k-point, away from Γ, VASP relaxed eleven defect structures with PBEsol, and then, with r²SCAN+rVV10, the best at each charge that the defect held. A relaxation stops, often at its first step in the second functional, once it is predicted to gain under 4 meV more in the first or 8 meV in the second, and that gain is counted. One that runs out of steps may have up to 50 meV left. The size correction (after Kumagai and Oba) uses a static permittivity of 12.1 to 19.0 by axis. Of two sites it is on the one that is lowest at a charge of −1, by 0.14 eV in PBEsol. Its other charges were started only there, and on another site its levels may differ.", "This Li has no valence electron left to give once the defect's charge is −1, so at +1 the further holes are on the host's atoms. Only the nearest neighbours are listed, so longer bonds may be left out.", "The remaining notes are on the crystal's structure and ground state.", "The gap in r²SCAN+rVV10 is typically 20 to 30% too narrow, by our tests."], "values": {"host_band_gap_eV": 2.39, "stable_charges": [1, -1], "transition_levels": [{"charges": "+1/-1", "above_valence_band_eV": null, "below_conduction_band_eV": null}]}, "structure": {"cell": {"a": 15.04, "b": 5.689, "c": 11.33, "beta": 111.17}, "sites": [["Ca", "4e", 0.1059, 0.2211, 0.3068], ["Ca", "4e", 0.3342, 0.231, 0.1672], ["Sb", "4e", 0.124, 0.7421, 0.5721], ["Sb", "4e", 0.3846, 0.6596, 0.9467], ["S", "4e", 0.0976, 0.7225, 0.2754], ["S", "4e", 0.1209, 0.191, 0.0633], ["S", "4e", 0.2983, 0.7309, 0.1581], ["S", "4e", 0.3044, 0.2206, 0.4033], ["S", "4e", 0.4998, 0.0111, 0.6534]], "relaxed_in": "r²SCAN+rVV10", "starting_structure": "a measured one from the Crystallography Open Database"}, "ground_state": {"method": "r²SCAN+rVV10", "program": "our DFT code", "energy_above_hull_meV_per_atom": 1, "magnetic_order": "none"}, "notes_on_the_results": {"notes": ["VASP then ran DD-RSH-CAM on three of the defect's structures and on the perfect cell, with the atoms held. Those are the states that were stable in r²SCAN or might become so, and the hybrid hasn't tested any other charge. The valence-band top is the perfect cell's highest level, moved by DD-RSH-CAM's own step from its k-point to the true top, and the gap of 2.4 eV is DD-RSH-CAM's by our DFT code. These values leave out spin–orbit coupling, which narrows the ground state's gap by 0.05 eV. The step from the perfect cell's highest filled level to the valence-band top is 0.38 eV, by two DD-RSH-CAM runs in our DFT code on r²SCAN+rVV10's structures: the perfect supercell at its one k-point, and the crystal's own cell on a k-mesh. Having only one k-point shifts that level, usually downwards through the exact exchange, and counting the step from it cancels that error. DD-RSH-CAM's share of exact exchange falls from 100% at short range to 14% at long range, which is the inverse of the crystal's electronic permittivity, and is half way between at 0.4 Å.", "As the Fermi level rises through the gap, the defect's charge goes from +1 to −1.", "At a charge of −1, it has 6 S at 2.67 to 2.89 Å, where Ca had 6 S at 2.78 to 2.88 Å. At a charge of +1, it has 5 S at 2.47 to 2.99 Å, where Ca had 6 S at 2.78 to 2.88 Å (of which 1 S is now 3.48 Å away), and lies 0.7 Å off the site, and one S atom has moved 1.3 Å towards the defect's site, and two S have formed a bond of 2.11 Å.", "With two or more holes, this defect may have a lower structure than the search found, since the atoms around it can then bond or move in more ways than were tried. So the values that this is likeliest to change aren't given, and the others are for the structures that were found."]}, "run_times": {"this_property": ["Our DFT code, r²SCAN DFPT permittivity and Born charges with their ground state (36 atoms, 18 k-points, 240-point k-mesh for the density and further k-points of its own for the field's response): 29 s on one H100 GPU.", "Our DFT code, RPA@r²SCAN dielectric matrix at one q-point with its ground state (36 atoms, 2 k-points, 3,771 empty bands, 100 eV screening cutoff): 8.4 min on 16 vCPUs (Intel Xeon).", "Our DFT code, DD-RSH-CAM single point (36 atoms, 12 k-points): 2.9 min on 32 vCPUs (AMD EPYC).", "Our DFT code, DD-RSH-CAM's screened stand-in single point with band energies (36 atoms, 12 k-points, bands at 2 k-points): 4.9 min on 32 vCPUs (Intel Xeon).", "Our DFT code, r²SCAN single point (36 atoms, 12 k-points): 28 s on 4 vCPUs (AMD EPYC).", "Our DFT code, r²SCAN single point (36 atoms, 48 k-points): 23 s on 16 vCPUs (AMD EPYC).", "Our DFT code, r²SCAN single point with band energies, 6 runs (36 atoms, 12 k-points): from 13 s (bands at 10 k-points) to 52 s (bands at 60 k-points) on 16 vCPUs (AMD EPYC), summing to 2.6 min.", "Our DFT code, HSE06 single point with band energies (36 atoms, 12 k-points, bands at 2 k-points): 3.6 min on 32 vCPUs (Intel Xeon).", "Our DFT code, r²SCAN single point with band energies (36 atoms, 30 k-points, bands at 4 k-points): 25 s on 16 vCPUs (Intel Xeon).", "Our DFT code, r²SCAN DFPT Γ-point phonons, permittivity and Born charges with their ground state (36 atoms, 18 k-points): 92 min on 16 vCPUs (Intel Xeon).", "pydefect, finite-size charge corrections, 16 runs: 2 to 5 s each on 4 vCPUs, summing to 39 s.", "Our DFT code, DD-RSH-CAM single point of the perfect supercell for the step to the valence-band top (72 atoms, 1 k-point): 34 s on 16 vCPUs (Intel Xeon).", "Our DFT code, DD-RSH-CAM single point with band edges for the step to the valence-band top (36 atoms, 30 k-points): 1.9 min on 16 vCPUs (Intel Xeon).", "Its runs, timed or not, include those on the perfect crystal, and the semilocal search for the defect's structures."]}}